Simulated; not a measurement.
{"formula": "Sc3AlC", "space_group": "Pm-3m", "property": "phonon-limited electrical resistivity", "method": {"name": "An attempt at harmonic phonons and their coupling to the electrons by linear response in r²SCAN, without spin–orbit coupling, and then at the Boltzmann equation, whose result our own script scales to the converged plasma energy", "program": "dft", "known_error": "In our tests it gave 0.35 to 1.6 times the measured resistivities of 37 compounds, and typically 0.85 times. Those runs had passed the checks that this one failed."}, "notes": ["The DFT code relaxed the crystal again in r²SCAN, where its volume is the same. Linear response gave its harmonic phonons and their coupling to the electrons, on a mesh that stands for a supercell 14 Å wide. The electrons' smearing of 0.4 eV, with which the phonons were calculated, can hide a weak charge-density wave. For the sums over the Fermi surface, the phonons and their coupling were interpolated onto a much denser mesh."], "caution": "Some of these results are doubtful; see the notes after them.", "structure": {"cell": {"a": 4.502}, "sites": [["Sc", "3c", 0, 0.5, 0.5], ["Al", "1a", 0, 0, 0], ["C", "1b", 0.5, 0.5, 0.5]], "relaxed_in": "r²SCAN", "starting_structure": "a calculated one from the Materials Project"}, "values": {"resistivity_300K_microohm_cm": null}, "ground_state": {"method": "r²SCAN", "program": "dft", "energy_above_hull_meV_per_atom": 0, "magnetic_order": "none"}, "notes_on_the_results": {"notes": ["No value is given. It is a semimetal or a poor metal, with a plasma energy of 0.8 eV in r²SCAN, whose few carriers depend too much on the functional and the mesh.", "The run's numbers follow all the same. They may be far off.", "By the Boltzmann equation, phonons give a perfect crystal 32.6 μΩ cm at 300 K.", "Carriers, in r²SCAN: a plasma energy of 0.84 eV, 0.09 states per eV per atom at the Fermi level, and a root mean square speed of 0.24 × 10⁶ m/s.", "Scattering: λ = 0.02, and λ_tr = 0.02 with each collision counted by how much it turns the current. Half of λ_tr comes from phonons under 27.3 meV. The lifetime, by Drude's formula, is 215 fs.", "In μΩ cm, the resistivity is 1207 λ_tr over the square of the plasma energy in eV, times 0.89 for how fully 300 K excites the phonons, and times 0.93 for the rest: the current favours the states that scatter least, and the bands change within kT of the Fermi level. With only the temperature and the phonons' excitation changed, as in Ziman's formula, it rises by 0.404% per K at 300 K, and falls to 3.15 μΩ cm at 77 K, where that formula errs high. Half of the resistivity at 77 K comes from phonons under 23.6 meV.", "The mean free path, weighted by the current, is 56.4 nm. A square wire 8 nm wide along an edge of the cubic cell would have 236 μΩ cm, if its walls scatter every electron diffusely. Wires in other directions may differ: in our two tests on cubic metals, they gave up to 7% more in NiAl, and about twice as much in ReO₃.", "By Drude's formula, the resistivity is scaled from the plasma energy on the Fermi surface's mesh to the converged one. The mean free path isn't scaled, and its change with the mesh isn't given. With an eighth of the points on the mesh for the Fermi surface, the resistivity comes out 17% higher, and the wire's differs by 7%. That is usually mostly the coarser mesh's own error, and no error bar. The full mesh's density of states is within 3% of the converged one. The phonons' own mesh wasn't refined. The phonons were calculated directly at none of the wavevectors that would double the primitive cell, so an instability there could be missed."]}, "run_times": {"this_property": ["r²SCAN single point, 2 runs (5 atoms): 5 s (5×5×5 k-mesh) and 14 s (11×11×11 k-mesh) on 4 vCPUs.", "r²SCAN relaxation (5 atoms, 500 k-points, 2 steps): 7 s on 4 vCPUs (Intel Xeon 6975P-C).", "r²SCAN DFPT electron–phonon coupling with its ground state, Boltzmann resistivity and Eliashberg equations (5 atoms, 9×9×9 k-mesh, 3×3×3 q-mesh, 22×22×22 fine k- and q-mesh): 9.0 min on 16 vCPUs (AMD EPYC).", "Together these used 2.4 vCPU-hours."]}}